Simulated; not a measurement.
{"formula": "NaPrTe2", "space_group": "Fd-3m", "property": "electronic permittivity and Born charges", "method": {"name": "HSE06 perturbation theory, with the ions held, on the structure from r²SCAN+rVV10", "program": "our DFT code", "known_error": "In our tests of HSE06 on 19 crystals without moments, the electronic permittivity was typically 2% from the measured one, and at worst 35% too low, but no tested crystal had 4f in the core."}, "notes": ["The indices and the reflectance, at normal incidence, hold well below the gap and above the vibrations, and the polarisability is by Clausius and Mossotti's relation.", "Tensors have x along a and y in the plane of a and b, and a Born tensor is that of the atom at its site's listed position, with a row for each direction of the field.", "The structure's stability wasn't tested in HSE06.", "The values leave out spin–orbit coupling.", "The remaining notes are on the crystal's structure and ground state.", "Pr is calculated as trivalent, with its 4f electrons held in the core, so their moment and levels are left out. Its PAW file is pslibrary's, regenerated with an added f projector that was set by agreement with VASP.", "The gap in r²SCAN+rVV10 is typically 20 to 30% too narrow, by our tests.", "With spin–orbit coupling a gap in r²SCAN+rVV10 is usually too narrow, so it needn't be nearer the real one than the gap without.", "The ground state's values with spin–orbit coupling are our DFT code's without it, plus the changes that VASP finds in r²SCAN, since our DFT code can't add it with our PAW files that hold 4f electrons in the core."], "caution": "Some of these results are doubtful; see the notes after them.", "structure": {"origin_choice": 2, "cell": {"a": 12.869}, "sites": [["Na", "16c", 0, 0, 0], ["Pr", "16d", 0.5, 0.5, 0.5], ["Te", "32e", 0.2516, 0.2516, 0.2516]], "relaxed_in": "r²SCAN+rVV10", "starting_structure": "a measured one from the Crystallography Open Database"}, "values": {"electronic_permittivity": 6.64, "refractive_index": 2.58, "principal_refractive_indices": [2.578, 2.578, 2.578], "birefringence": 0.0, "reflectance_below_the_gap": 0.194, "electronic_polarisability_Å3_per_formula_unit": 20.8, "electronic_permittivity_tensor": [[6.64, 0, 0], [0, 6.64, 0], [0, 0, 6.64]], "born_charges_e": [{"site": "Na", "mean": 1.38, "tensor": [[1.38, -0.19, -0.19], [-0.19, 1.38, -0.19], [-0.19, -0.19, 1.38]]}, {"site": "Pr", "mean": 3.76, "tensor": [[3.76, 0.88, 0.88], [0.88, 3.76, 0.88], [0.88, 0.88, 3.76]]}, {"site": "Te", "mean": -2.57, "tensor": [[-2.57, 0.28, 0.28], [0.28, -2.57, 0.28], [0.28, 0.28, -2.57]]}]}, "ground_state": {"method": "r²SCAN+rVV10", "program": "our DFT code", "energy_above_hull_meV_per_atom": 0, "magnetic_order_without_4f_moments": "none"}, "notes_on_the_results": {"notes": ["The field's k-mesh was a little too coarse. So HSE06's response is corrected by two thirds of the change that r²SCAN shows from that mesh to a converged one, since HSE06's electronic permittivity changed by about that share in our tests. Uncorrected, the mean electronic permittivity is 6.43.", "Where the gap without exact exchange is narrow or closed, as it is here, HSE06's electronic permittivity can be far off.", "The remaining notes are on the crystal's structure and ground state.", "The ground state's band edges weren't searched for again with spin–orbit coupling, so its gap with that may be too wide."]}, "run_times": {"this_property": ["Our DFT code, HSE06 single point (16 atoms, 16 k-points): 59 s on 16 vCPUs (AMD EPYC).", "Our DFT code, HSE06 DFPT permittivity and Born charges with their ground state (16 atoms, 16 k-points): 5.4 min on 32 vCPUs (AMD EPYC).", "Our DFT code, r²SCAN DFPT permittivity and Born charges with their ground state, 2 runs (16 atoms): 43 s (16 k-points) and 5.9 min (4×4×4 k-mesh, 6×6×6 k-mesh for the field's response in a reduced basis) on 16 vCPUs (AMD EPYC).", "Together these used 4.9 vCPU-hours."]}}